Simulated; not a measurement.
{"formula": "SmS", "space_group": "Fm-3m", "property": "relaxed structure and ground state", "method": {"name": "B3LYP", "program": "dft", "in_general": "The crystal is relaxed with density functional theory in a plane-wave PAW code, using B3LYP, a hybrid functional that was fitted to molecules, with a fifth of exact exchange, with spin. DFT starts from a learned potential's guess (PET-MAD or PET-OMat) where that lies near the starting structure, and from the starting structure too where the guess goes far. A few collinear magnetic orders are tried wherever a moment survives, and the relaxation keeps the starting symmetry unless such an order lowers it. All this is at 0 K, for perfectly ordered crystals, without zero-point energy, spin–orbit coupling, a Hubbard U or long-range dispersion forces. Here r²SCAN relaxes each crystal first and searches its magnetic orders. B3LYP then relaxes it again on a coarser k-mesh, and its energy is corrected to the usual mesh by the change that r²SCAN shows between the two. In HSE06, where we tested it, that leaves an error of about 2 meV per atom in an insulator, and up to 20 in a metal. Where both functionals give a crystal no moments and a gap of over 0.15 eV, and r²SCAN shows that the coarser mesh displaces its structure, that is corrected in the same way.", "caveats": ["Sm's 4f electrons are in the valence, without spin–orbit coupling or multiplets, so its moment is a spin moment alone. The real Sm²⁺ ion has no moment in its ground state, since its orbital moment cancels its spin. So the magnetic order here isn't real, though in our tests with r²SCAN+U it moved the gap by 0.5 eV.", "Its ground states have the 4f electrons of Sm in the valence, without multiplets, so a moment is a spin moment alone. The real Sm²⁺ ion has no moment in its ground state, since its orbital moment cancels its spin. So the magnetic order here isn't real, though in our tests with r²SCAN+U it moved the gap by 0.5 eV."]}, "notes": ["Sm's 4f electrons are in the valence, without spin–orbit coupling or multiplets, so its moment is a spin moment alone. The real Sm²⁺ ion has no moment in its ground state, since its orbital moment cancels its spin. So the magnetic order here isn't real, though in our tests with r²SCAN+U it moved the gap by 0.5 eV."], "caution": "Some of these results are doubtful; see the notes after them.", "structure": {"cell": {"a": 6.071}, "sites": [["Sm", "4a", 0, 0, 0], ["S", "4b", 0.5, 0.5, 0.5]], "relaxed_in": "B3LYP", "starting_structure": "a measured one from the Crystallography Open Database", "before_relaxation": {"space_group": "Fm-3m", "cell": {"a": 5.97}, "sites": [["Sm", "4a", 0, 0, 0], ["S", "4b", 0.5, 0.5, 0.5]]}}, "values": {"volume_Å3_per_atom": 27.97, "density_g_per_cm3": 5.42, "band_gap_eV": 0.57, "least_direct_gap_eV": 0.73, "magnetic_order": "ferromagnetic", "net_spin_moment_μB_per_formula_unit": 6.0, "largest_atomic_spin_moment_μB": 5.87}, "measured": ["Measured at an unlisted temperature: a = 5.970 Å (Wyckoff, Crystal Structures, volume 1, 1963; COD 9008719). The relaxed volume is 5.2% larger."], "notes_on_the_results": {"notes": ["Relaxed SmS: space group Fm-3m, 2 atoms in the primitive cell, 27.97 Å³ per atom, 5.42 g/cm³", "Neighbours: Sm has 6 S at 3.04 Å [SmS₆ octahedron]. S has 6 Sm at 3.04 Å.", "DFT ends in this structure both from the starting structure and from a learned potential's guess.", "Elemental Sm couldn't be calculated in B3LYP, so there is no formation energy.", "Magnetism: ferromagnetic, with a net moment of 6.00 μB per formula unit (μ₀M = 1.250 T). The pairs that S bridges at over 140° are Sm–S–Sm at 6.07 Å (180°). The moments within atomic spheres, whose radii are about 0.4 of each atom's shortest bond and so grow with it, are Sm 5.87, S −0.04 μB. r²SCAN searched the magnetic orders from 13 collinear starts, and its best with opposed spins was then relaxed in B3LYP too. In B3LYP that lies 5.5 meV per Sm above parallel spins. r²SCAN ranked the orders without a gap, which changes the couplings, so an order that wasn't tried in B3LYP may lie lower. In r²SCAN itself, the best order with opposed spins lies 37 meV per Sm above parallel spins.", "The d or f electrons can settle in several states. Started from orbitals that a U had ordered, they end 7 meV per atom lower than from the usual start, before B3LYP moves any atom, and that state is given. The U itself isn't in the result.", "This state strains the crystal by up to 0.3%, which is averaged out in the structure above.", "B3LYP began from r²SCAN's result, and ran on a coarser k-mesh. r²SCAN makes this crystal a metal, unlike B3LYP, so it can't correct the energy for that mesh, which may leave it off by a few meV per atom.", "r²SCAN had relaxed the crystal to 24.93 Å³ per atom.", "Band gap (B3LYP): 0.57 eV, indirect, from Γ to X. Both edges belong to the majority spin. The least direct gap within one spin is 0.73 eV, at X. On this structure r²SCAN has no gap."]}, "run_times": {"this_calculation": ["The learned potential PET-OMat, first guess at the structure, which DFT may not use (2 atoms): 8 s on 4 vCPUs (AMD EPYC).", "r²SCAN single point, 20 runs (spin-polarised): from 3 s (2 atoms, 6×6×6 k-mesh) to 96 s (8 atoms, 432 k-points, light settings) on 4 vCPUs, summing to 7.7 min.", "r²SCAN single point (4 atoms, 2,048 k-points, spin-polarised): 14 s on 16 vCPUs (AMD EPYC).", "r²SCAN relaxation, 3 runs (2 atoms, spin-polarised): from 16 s (9×9×9 k-mesh, 4 steps) to 1.7 min (13×13×13 k-mesh, 7 steps) on 4 vCPUs (Intel Xeon), summing to 3.2 min.", "r²SCAN relaxation (4 atoms, 2,048 k-points, spin-polarised, 4 steps): 76 s on 16 vCPUs (Intel Xeon).", "r²SCAN+U single point, 12 runs (spin-polarised): from 3 s (2 atoms, 5×5×5 k-mesh, light settings) to 94 s (4 atoms, 2,048 k-points) on 4 vCPUs (Intel Xeon), summing to 6.5 min.", "r²SCAN+U single point (8 atoms, 1,024 k-points, spin-polarised): 77 s on 16 vCPUs (Intel Xeon).", "r²SCAN+U search for the lowest filling of the orbitals, 2 runs (2 atoms, 4×4×4 k-mesh, spin-polarised, light settings): 6 to 10 s each on 4 vCPUs (Intel Xeon).", "B3LYP single point, 6 runs (spin-polarised): from 22 s (2 atoms, 7×7×7 k-mesh) to 23 min (4 atoms, 500 k-points) on 16 vCPUs, summing to 35 min.", "PBEsol+U single point, 8 runs (spin-polarised): from 3 s (2 atoms, 4×4×4 k-mesh) to 19 s (2 atoms, 50 k-points) on 4 vCPUs, summing to 67 s.", "PBEsol+U search for the lowest filling of the orbitals, 3 runs (spin-polarised, light settings): from 12 s (2 atoms, 4×4×4 k-mesh) to 55 s (4 atoms, 36 k-points) on 4 vCPUs, summing to 86 s.", "B3LYP relaxation, 2 runs (spin-polarised, 5 steps): 6.7 min (2 atoms, 10×10×10 k-mesh) and 17 min (4 atoms, 500 k-points) on 16 vCPUs (AMD EPYC).", "r²SCAN single point with band energies, 3 runs (2 atoms, 16×16×16 k-mesh, spin-polarised): from 65 s (bands at 22 k-points) to 70 s (bands at 360 k-points) on 4 vCPUs (AMD EPYC), summing to 3.4 min.", "B3LYP single point with band energies, 3 runs (2 atoms, 7×7×7 k-mesh, spin-polarised): from 23 s to 51 s (both of those: bands at 1 k-point) on 16 vCPUs, summing to 2.0 min.", "Together these used 19 vCPU-hours."]}}